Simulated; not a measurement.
{"formula": "RbCdF3", "space_group": "Pm-3m", "property": "Bader charges", "method": {"name": "r²SCAN, with Bader's analysis of the density", "program": "our DFT code", "known_error": "In our tests on over 100 crystals, our DFT code's and VASP's mean charges of an element differed by 0.01 e in the median, and by about 0.3 e at most, in perchlorates, where our DFT code's match a calculation with all the electrons."}, "notes": ["A Bader charge is not an oxidation state: in a salt it's usually smaller, and in an alloy it also counts how the atoms share the space.", "Our own script averages the atoms' charges, and gives any maximum of the density on a bond between two like atoms of a non-metal or metalloid to those atoms.", "The remaining notes are on the crystal's structure and ground state.", "The gap of a halide in r²SCAN is typically 25 to 35% too narrow, by our tests."], "values": {"mean_charges_e": {"Rb": 0.91, "Cd": 1.5, "F": -0.8}, "mean_basin_volumes_Å3": {"Rb": 25.6, "Cd": 13.7, "F": 15.6}}, "structure": {"cell": {"a": 4.415}, "sites": [["Rb", "1a", 0, 0, 0], ["Cd", "1b", 0.5, 0.5, 0.5], ["F", "3c", 0, 0.5, 0.5]], "relaxed_in": "r²SCAN", "starting_structure": "a calculated one from the Materials Project"}, "ground_state": {"method": "r²SCAN", "program": "our DFT code", "energy_above_hull_meV_per_atom": 0, "magnetic_order": "none"}, "run_times": {"this_property": ["Our DFT code, r²SCAN single point with Bader charges (5 atoms, 500 k-points): 4 s on 4 vCPUs (AMD EPYC)."]}}